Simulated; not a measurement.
{"formula": "C30H28O4S4", "space_group": "P-1", "property": "effective masses", "method": {"name": "r²SCAN+rVV10 without spin–orbit coupling or phonons, as the bare bands' conductivity masses, averaged over each edge's carriers at 300 K", "program": "The DFT code and BoltzTraP2 26.3.1"}, "notes": ["A carrier's mass is the harmonic mean over directions.", "The distance to the next band is the least at one k-point, among the states within 0.1 eV of the edge.", "A density-of-states mass gives the effective density of states at 300 K, and can lie under the conductivity mass where a band isn't parabolic.", "Values are capped at 50 mₑ. A heavier mass is only rough, and the interpolation's noise can make it far too light.", "Coordinates of k are in the reciprocal axes of the conventional cell.", "The remaining notes are on the crystal's structure and ground state.", "In a crystal of molecules, the gap in r²SCAN+rVV10 was typically 35 to 45% narrower than by G₀W₀ in our tests."], "structure": {"cell": {"a": 8.454, "b": 9.064, "c": 9.95, "alpha": 104.05, "beta": 106.06, "gamma": 108.66}, "sites": [["C", "2i", 0.0395, 0.2818, 0.004], ["C", "2i", 0.0459, 0.8271, 0.8142], ["C", "2i", 0.0715, 0.8418, 0.9624], ["C", "2i", 0.0943, 0.3166, 0.3035], ["C", "2i", 0.179, 0.4231, 0.12], ["C", "2i", 0.2064, 0.4408, 0.2687], ["C", "2i", 0.2114, 0.0311, 0.5337], ["C", "2i", 0.2198, 0.9353, 0.6238], ["C", "2i", 0.249, 0.9942, 0.4053], ["C", "2i", 0.267, 0.8004, 0.5847], ["C", "2i", 0.2975, 0.8626, 0.3667], ["C", "2i", 0.3069, 0.7662, 0.4562], ["C", "2i", 0.3107, 0.4666, 0.8073], ["C", "2i", 0.3848, 0.654, 0.8926], ["C", "2i", 0.4264, 0.7574, 0.7983], ["H", "2i", 0.017, 0.2672, 0.8881], ["H", "2i", 0.1807, 0.9532, 0.0522], ["H", "2i", 0.1728, 0.1336, 0.5632], ["H", "2i", 0.2138, 0.4425, 0.5112], ["H", "2i", 0.1733, 0.4185, 0.7243], ["H", "2i", 0.2412, 0.0703, 0.3368], ["H", "2i", 0.2683, 0.5208, 0.097], ["H", "2i", 0.2886, 0.6826, 0.9366], ["H", "2i", 0.3061, 0.3979, 0.8832], ["H", "2i", 0.3326, 0.8351, 0.2694], ["H", "2i", 0.3955, 0.4371, 0.749], ["H", "2i", 0.4683, 0.8902, 0.8602], ["H", "2i", 0.4664, 0.258, 0.2382], ["H", "2i", 0.4891, 0.3036, 0.0111], ["O", "2i", 0.1191, 0.331, 0.4458], ["O", "2i", 0.2645, 0.6988, 0.6659], ["S", "2i", 0.1812, 0.003, 0.7887], ["S", "2i", 0.3934, 0.6129, 0.4189]], "relaxed_in": "r²SCAN+rVV10", "starting_structure": "a measured one from the Crystallography Open Database"}, "values": {"electron_mass_mₑ": 4.8, "electron_masses_by_direction_mₑ": {"at 17° from b": 2.7, "at 2° from a": 5.0, "normal to the ab plane": 19}, "electron_density_of_states_mass_mₑ": 5.2, "effective_density_of_conduction_states_at_300_K_per_cm3": 3e+20, "conduction_bottom_at": "zone-boundary point k = (0.5, 0, 0)", "distance_to_the_next_conduction_band_eV": 0.04, "hole_mass_mₑ": 12, "hole_masses_by_direction_mₑ": {"at 9° from [011]": 6.4, "at 4° from [01−1]": 12, "at 3° from the normal to the bc plane": "over 50"}, "hole_density_of_states_mass_mₑ": 9.1, "effective_density_of_valence_states_at_300_K_per_cm3": 6.9e+20, "valence_top_at": "zone-boundary point k = (0.5, 0, −0.5)", "distance_to_the_next_valence_band_eV": 0.0}, "ground_state": {"method": "r²SCAN+rVV10", "program": "dft", "energy_above_hull_meV_per_atom": 189, "magnetic_order": "none"}, "notes_on_the_results": {"notes": ["Holes, whose edge lies at the zone-boundary point k = (0.5, 0, −0.5): 6.36 mₑ at 9° from [011], 12.3 at 4° from [01−1] and 60 at 3° from the normal to the bc plane, with a harmonic mean of 11.8. Their density-of-states mass, with all bands and valleys, is 9.11 mₑ. At the edge's own wavevector, the next band lies 0.21 eV lower. Among the states within 0.1 eV of the edge, that vertical distance falls to zero."], "on_the_method": {"known_error": "We have no test on crystals of molecules or on bands as narrow as its electrons' and holes', whose masses depend strongly on the functional, and whose real carriers often hop as small polarons."}}, "run_times": {"this_property": ["r²SCAN+rVV10 single point with band energies, 5 runs (66 atoms, 18 k-points): from 37 s (bands at 27 k-points) to 2.4 min (bands at 320 k-points) on 16 vCPUs (Intel Xeon), summing to 6.3 min.", "BoltzTraP2, band interpolation and Boltzmann transport (66 atoms, 6 bands, 331 irreducible k-points): 4 s on 4 vCPUs (Intel Xeon).", "Together these used 1.7 vCPU-hours."]}}